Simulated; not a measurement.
{"formula": "BiSbTe3", "space_group": "P2/m", "property": "band gap under pressure", "method": {"name": "r²SCAN+rVV10, from cells of slightly less and more volume with the shape and atoms relaxed, at 0 K", "program": "dft", "known_error": "In our tests of r²SCAN on nine mostly stiff crystals without moments, the gap's dE/d ln V was on average 1.0 eV from the measured one and its dE/dP 7 meV per GPa, though a soft crystal's error per GPa can be many times that."}, "notes": ["Its molecules, chains or layers are only weakly bound to one another, so the modulus, and any slope per GPa, is rough.", "The remaining notes are on the crystal's structure and ground state.", "The ground state's two gaps alone don't show whether spin–orbit coupling has inverted the bands.", "Without spin–orbit coupling, the gap in r²SCAN+rVV10 of a compound of Pb, Bi or Po can be far wider than the real one, as it is in PbTe and Bi₂Te₃.", "With spin–orbit coupling a gap in r²SCAN+rVV10 is usually too narrow, unless the bands are inverted, so it needn't be nearer the real one than the gap without."], "caution": "Some of these results are doubtful; see the notes after them.", "structure": {"cell": {"a": 7.521, "b": 4.338, "c": 10.715, "beta": 103.49}, "sites": [["Bi", "2m", 0.3964, 0, 0.1946], ["Sb", "2n", 0.1015, 0.5, 0.8087], ["Te", "1a", 0, 0, 0], ["Te", "1e", 0.5, 0.5, 0], ["Te", "2m", 0.207, 0, 0.6467], ["Te", "2n", 0.2762, 0.5, 0.3593]], "relaxed_in": "r²SCAN+rVV10", "starting_structure": "an ordered model of a disordered alloy, made by putting other elements into a structure from the Materials Project or the Crystallography Open Database and relaxing it with the learned potential PET-OMat"}, "values": {"gap_slope_with_pressure_meV_per_GPa": -132, "gap_slope_with_log_volume_eV": 3.72, "least_direct_gap_slope_with_log_volume_eV": 3.72, "hydrostatic_bulk_modulus_GPa": 28.2}, "ground_state": {"method": "r²SCAN+rVV10", "program": "dft", "energy_above_hull_meV_per_atom": 0, "band_gap_eV": 0.47, "band_gap_with_spin_orbit_eV": 0.1, "magnetic_order": "none"}, "notes_on_the_results": {"notes": ["With 2% less and more volume (steps of 0.02 in ln V), and the shape and atoms relaxed, the pressure changes by +0.63 and −0.50 GPa, which is a bulk modulus of 28.2 GPa. Each 1% of volume changes a by 0.17%, b by 0.17% and c by 0.63%, and the angles too.", "The r²SCAN+rVV10 gap changes by −74 meV when squeezed and by +75 meV when stretched, so dE/d ln V is 3.72 eV and dE/dP is −131.7 meV per GPa.", "The gap stays direct, so the least direct gap has nearly the same slope.", "Spin–orbit coupling more than halves the gap in r²SCAN+rVV10, so these values, which leave it out, may be far off."]}, "run_times": {"this_property": ["r²SCAN+rVV10 relaxation in a fixed cell, 9 runs (10 atoms, 120 k-points): from 9 s (3 steps) to 23 s (5 steps) on 16 vCPUs (AMD EPYC), summing to 2.5 min.", "r²SCAN+rVV10 single point with band energies, 3 runs (10 atoms, 72 k-points, bands at 57 k-points): 9 to 12 s each on 16 vCPUs (AMD EPYC), summing to 31 s.", "Together these used 48 vCPU-minutes."]}}